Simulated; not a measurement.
{"formula": "Ba5Pt2O9", "space_group": "P321", "property": "point defect", "of": {"defect": "Sm on Pt's site", "site": ["Pt", "2d", "1/3", "2/3", 0.9001]}, "method": {"name": "r²SCAN supercell at one k-point, searched from several starting structures in PBEsol, corrected for its size, and set against HSE06's band edges, with the 4f electrons of Sm held in the core, as many as Sm³⁺ has", "program": "VASP 6.6.1, with our DFT code for the band edges and the permittivity, and pydefect 0.10.1 for the correction", "known_error": "This sort of defect wasn't checked systematically, but donors' levels deeper than 0.1 eV were 0.4 eV from measured ones on average, and anion vacancies' 0.6 eV; any level at which the 4f shell of Sm gains or loses an electron is missing, and so is any charge that needs one; formation energies were 0.5 eV off for Schottky and Frenkel pairs, nearly all in halides, and a like calculation of neutral oxygen vacancies was 0.8 eV off."}, "notes": ["Charges from +1 to −1 were calculated, in a supercell of 96 atoms whose images lie 10.2 Å apart. There, at one mean-value k-point, away from Γ, VASP relaxed twelve defect structures with PBEsol, and then, with r²SCAN, the best at each charge that the defect held. A relaxation stops, often at its first step in the second functional, once it is predicted to gain under 4 meV more in the first or 8 meV in the second, and that gain is counted. One that runs out of steps may have up to 50 meV left. The size correction (after Kumagai and Oba) uses a static permittivity of 16.1 to 19.2 by axis. Of three sites it is on the one that is lowest at a charge of −1, by 0.31 and 0.38 eV in PBEsol. Its other charges were started only there, and on another site its levels may differ.", "The band edges are HSE06's, by our DFT code, 3.7 eV apart. Aligned by the mean electrostatic potential, HSE06's valence-band top lies 0.85 eV below r²SCAN's, and its conduction-band bottom 0.47 eV above r²SCAN's, whose gap is 2.35 eV with the supercell's settings. These values leave out spin–orbit coupling, which narrows the ground state's gap by 0.12 eV. Unless it is said below, a deep level stays put while those edges move, so its depth changes by that edge's shift.", "Only the nearest neighbours are listed, so longer bonds may be left out.", "The remaining notes are on the crystal's structure and ground state.", "In our tests on compounds of Rh, Ir, Pd, Pt or Au with oxygen or a halogen, the gap in r²SCAN was typically 30 to 50% narrower than HSE06's, which may itself be too wide.", "With spin–orbit coupling a gap in r²SCAN is usually too narrow, so it needn't be nearer the real one than the gap without."], "caution": "Some of these results are doubtful; see the notes after them.", "values": {"stable_charges": null, "transition_levels": null, "formation_energy_with_fermi_level_at_valence_band_top_eV": null, "formation_energy_with_fermi_level_in_mid_gap_eV": null}, "structure": {"cell": {"a": 10.188, "c": 8.926}, "sites": [["Ba", "1a", 0, 0, 0], ["Ba", "2d", "1/3", "2/3", 0.2466], ["Ba", "3e", 0.6339, 0, 0], ["Ba", "3f", 0.6697, 0, 0.5], ["Ba", "6g", 0.0313, 0.3347, 0.7361], ["Pt", "2c", 0, 0, 0.3458], ["Pt", "2d", "1/3", "2/3", 0.5912], ["Pt", "2d", "1/3", "2/3", 0.9001], ["O", "3f", 0.1484, 0, 0.5], ["O", "6g", 0.0069, 0.8329, 0.2215], ["O", "6g", 0.1718, 0.6497, 0.7458], ["O", "6g", 0.1754, 0.4897, 0.0251], ["O", "6g", 0.1764, 0.4938, 0.4664]], "relaxed_in": "r²SCAN", "starting_structure": "a calculated one from the Materials Project"}, "ground_state": {"method": "r²SCAN", "program": "our DFT code", "energy_above_hull_meV_per_atom": 0, "magnetic_order": "none"}, "notes_on_the_results": {"notes": ["The defect's levels aren't settled, since at a charge of 0 a run didn't finish or didn't settle.", "The study goes on without counting those runs of the defect, so none of the numbers below is settled. As the Fermi level rises through the gap, the defect's charge goes from 0 to −1. (0/−1) lies 0.71 eV above the valence-band top and 2.97 eV below the conduction-band bottom: its hole traps itself on a single Pt (one with 6 O neighbours). That comes from the closed shell's own orbital, counted from the band edge, which avoids the self-interaction that spreads such a carrier. This level moves with that edge, so HSE06's shift is no part of its depth.", "At a charge of −1, it has 6 O at 2.25 to 2.36 Å, where Pt had 6 O at 2.05 to 2.09 Å. At a charge of 0 the defect has the trapped hole. 50% of its orbital is on one Pt, with 33% in all on three O nearby. The Pt's 6 bonds to O, of 2.04 to 2.11 Å, shorten by between 0.01 and 0.07 Å.", "Formation energy, not settled: 0.80 eV with the Fermi level in mid-gap (1.93 eV at the valence-band top and −1.04 eV at the conduction-band bottom), under the conditions of growth that favour the defect most, with chemical potentials, counted from the elements at 0 K, of −7.53 eV for Sm and −0.78 eV for Pt, in equilibrium with solid Ba₄PtO₆ from the Materials Project and solid Ba₂SmPtO₆ (structure by analogy). Where the energy is below zero, the defect would form until it had moved the Fermi level.", "At a charge of 0 the defect can capture an electron from the conduction-band bottom, which frees 2.97 eV. Its luminescence isn't settled, since its levels aren't, so these numbers are only for information. The atoms then move, by 2.2 amu^½ Å in mass-weighted distance, and give 0.65 eV to phonons, so the emission peaks at 2.32 eV. Of that relaxation, 0.21 eV is the correction for the cell's size, mostly for the ions' polarisation beyond it. The motion and its forces are only those within the cell. By the forces that set off that motion, the phonons' mean energy is 60 meV, and so the Huang–Rhys factor is 11. That makes the band 0.46 eV wide at half its height in the cold, and 0.51 eV at 300 K. The two states' parabolas cross 2.1 eV up, which is the classical barrier to capture without light. Any error in HSE06's gap passes into these energies.", "At a charge of 0 at least one starting structure didn't settle, or rearranged the whole cell, and is left out. The 4f electrons of Sm are held in the core, so any band edge, level or trapping that they would bring is left out.", "The remaining notes are on the crystal's structure and ground state.", "The ground state's band edges weren't searched for again with spin–orbit coupling, so its gap with that may be too wide."]}, "run_times": {"this_property": ["Our DFT code, r²SCAN single point (48 atoms, 18 k-points): 55 s on 4 vCPUs (AMD EPYC).", "Our DFT code, HSE06 single point with band energies (48 atoms, 18 k-points, bands at 1 k-point): 6.2 min on 32 vCPUs (AMD EPYC).", "Our DFT code, r²SCAN single point with band energies (48 atoms, 36 k-points, bands at 4 k-points): 20 s on 16 vCPUs (AMD EPYC).", "Our DFT code, r²SCAN DFPT Γ-point phonons, permittivity and Born charges with their ground state (48 atoms, 3×3×3 k-mesh, further k-points of its own for the field's response): 7.3 min on 16 vCPUs (AMD EPYC).", "pydefect, finite-size charge corrections, 19 runs: 2 to 5 s each on 4 vCPUs (AMD EPYC), summing to 61 s.", "Its runs, timed or not, include those on the perfect crystal, and any on an element, but not those behind its hull of competing phases."]}}